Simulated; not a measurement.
{"formula": "Sr4F9", "space_group": "I4/mmm", "property": "band gap and magnetic moments under pressure", "method": {"name": "r²SCAN, from cells of slightly less and more volume with the shape and atoms relaxed, at 0 K", "program": "dft", "known_error": "In our tests of r²SCAN on nine mostly stiff crystals without moments, the gap's dE/d ln V was on average 1.0 eV from the measured one and its dE/dP 7 meV per GPa, though a soft crystal's error per GPa can be many times that, and those tests say nothing of a magnet's slopes."}, "notes": ["The remaining notes are on the crystal's structure and ground state.", "Where the moments lie on non-metals, the gap in r²SCAN can be far narrower than a hybrid functional's.", "r²SCAN can choose the wrong magnetic order, or give one to a crystal that really has none."], "caution": "Some of these results are doubtful; see the notes after them.", "structure": {"cell": {"a": 5.844, "c": 11.56}, "sites": [["Sr", "4c", 0, 0.5, 0], ["Sr", "4e", 0, 0, 0.2415], ["F", "2a", 0, 0, 0], ["F", "16m", 0.2417, 0.2417, 0.3731]], "relaxed_in": "r²SCAN", "starting_structure": "a calculated one, made by putting other elements into a structure from the Materials Project or the Crystallography Open Database and relaxing it with the learned potential PET-OMat"}, "values": {"gap_slope_with_pressure_meV_per_GPa": -2.9, "gap_slope_with_log_volume_eV": 0.21, "least_direct_gap_slope_with_log_volume_eV": 0.06, "log_moment_slope_with_log_volume": 0.04, "hydrostatic_bulk_modulus_GPa": 73.9}, "ground_state": {"method": "r²SCAN", "program": "dft", "energy_above_hull_meV_per_atom": 40, "band_gap_eV": 0.25, "magnetic_order": "ferromagnetic", "kind_of_order_is_decided_in_this_method": false}, "notes_on_the_results": {"notes": ["With 1% less and more volume (steps of 0.01 in ln V), and the shape and atoms relaxed, in the same magnetic order, the pressure changes by +0.76 and −0.72 GPa, which is a bulk modulus of 73.9 GPa. Each 1% of volume changes a by 0.34% and c by 0.33%.", "The r²SCAN gap changes by −1 meV when squeezed and by +4 meV when stretched, so dE/d ln V is 0.21 eV and dE/dP is −2.9 meV per GPa. The two sides differ, so that slope is rough.", "The least direct gap changes by +1 meV when squeezed and by +2 meV when stretched, so its dE/d ln V is 0.06 eV and its dE/dP is −0.8 meV per GPa. The two sides differ, so that slope is rough.", "The integral of the spin density's size, which is 0.09 μB per atom, changes by −0.03% when squeezed and by +0.04% when stretched, so d ln m/d ln V is 0.04. The net moment doesn't change.", "Its elastic constants didn't settle whether the structure is mechanically stable, and these results are for it with its symmetry kept.", "A slope of under 1 eV in the volume is within the method's error, so even its sign is unsure.", "The remaining notes are on the crystal's structure and ground state.", "A distortion to a lower symmetry strains the crystal by up to 1.7% and shifts atoms by up to 0.06 Å, which is averaged out in the structure that is given."]}, "run_times": {"this_property": ["r²SCAN relaxation in a fixed cell, 6 runs (26 atoms, 128 k-points, spin-polarised): from 23 s (1 step) to 44 s (5 steps) on 16 vCPUs (AMD EPYC), summing to 3.3 min.", "r²SCAN single point, 3 runs (13 atoms, 200 k-points, spin-polarised): 8 to 9 s each on 16 vCPUs (AMD EPYC), summing to 26 s.", "r²SCAN single point with band energies, 3 runs (13 atoms, 200 k-points, bands at 111 k-points, spin-polarised): 15 to 18 s each on 16 vCPUs (AMD EPYC), summing to 48 s.", "Together these used 72 vCPU-minutes."]}}